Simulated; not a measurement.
{"formula": "PaSbH2", "space_group": "R-3m", "property": "refractive index and optical absorption", "method": {"name": "r²SCAN by independent particles, moved to HSE06's gap, without excitons, local fields, phonons or spin–orbit coupling", "program": "dft", "known_error": "In our test on PbTe, whose gap spin–orbit coupling nearly closes, this method falsely made it a solar cell of 28% efficiency."}, "notes": ["If p, d or f levels of Pa and Sb form a band edge, spin–orbit coupling mixes them, which can brighten a weak or forbidden transition, though not one that parity forbids, and can shrink the spread between polarisations. r²SCAN misplaces the f levels of Pa, so the transitions from or to them are unreliable.", "The onsets share the error of HSE06's gap. In our three tests on gaps that end in an empty f level, HSE06 without spin–orbit coupling lay 0 to 1.1 eV above the measured optical gap.", "The remaining notes are on the crystal's structure and ground state.", "Few compounds of Pa have been made, so a missing competing phase is likelier than usual."], "caution": "Some of these results are doubtful; see the notes after them.", "values": {"refractive_index_at_long_wavelengths": 5.46, "electronic_permittivity": 29.8, "refractive_index_at_589_nm": 3.56, "refractive_index_at_589_nm_by_polarisation": {"across c": 3.5, "along c": 3.92}, "birefringence_at_long_wavelengths": 1.297, "birefringence_at_589_nm": 0.421, "abbe_number": null, "onset_of_direct_absorption_at_1_per_μm_eV": 0.56, "onset_above_band_gap_eV": 0.02, "onset_of_direct_absorption_at_10_per_μm_eV": 0.85, "direct_absorption_at_589_nm_per_μm": 60, "efficiency_of_an_ideal_solar_cell_0.5_μm_thick_by_direct_absorption_percent": 16.7}, "structure": {"cell": {"a": 3.828, "c": 13.959}, "sites": [["Pa", "3a", 0, 0, 0], ["Sb", "3b", 0, 0, 0.5], ["H", "6c", 0, 0, 0.3025]], "relaxed_in": "r²SCAN", "starting_structure": "a calculated one from the Alexandria database"}, "ground_state": {"method": "r²SCAN", "program": "dft", "energy_above_hull_meV_per_atom": 0, "magnetic_order": "none"}, "notes_on_the_results": {"notes": ["Spin–orbit coupling takes much of HSE06's gap, so this spectrum, which lacks it, may be far from the real one.", "Every transition is moved down by 0.15 eV, which makes the least direct gap 0.55 eV, as in HSE06. That is also its band gap.", "The transition across r²SCAN's least direct gap, at Γ, is weak: its Kane energy 2|p|²/m is 0.31 eV, as a mean over polarisations (0.01 across c and 0.90 along c). Several states lie at each end, and the Kane energy is summed over those at one end. The first transition at that point whose mean Kane energy is 1 eV or more lies 1.61 eV higher.", "Some polarisation reaches 1 per μm at 0.55 eV, and at 0.72 eV all of them do, a spread of 0.17 eV. By axis, it is first reached at 0.72 eV across c and 0.55 eV along c.", "Up to 8 eV, the mean ε₂, smoothed by 0.1 eV, has peaks of 32 at 1.4 eV, 18 at 4.1 eV and 4.7 at 7.3 eV.", "Light of 589 nm lies above the direct gap, so the index there is the real part of a complex one, which we haven't tested and which can change fast with the wavelength. The mean index doesn't rise from 656 nm to 486, where it is 4.21 and 3.30, so it has no Abbe number.", "Sunlight (AM1.5G) offers 65.1 mA/cm² above the band gap of 0.55 eV, of which a film 500 nm thick on a mirror, with no reflection at its front, absorbs 64.1. With only the radiative loss of a perfect absorber with that gap, a film's efficiency would be 16.7%.", "Spin–orbit coupling, which is left out, narrows the least direct gap by 0.29 eV, and may move the onsets by as much. A solar cell's efficiency could be far from this one.", "The remaining notes are on the crystal's structure and ground state.", "In r²SCAN, a gap as narrow as this crystal's is often half the real one, or less."]}, "run_times": {"this_property": ["HSE06 single point with band energies (4 atoms, 245 k-points, bands at 4 k-points): 49 s on 16 vCPUs (Intel Xeon).", "HSE06 single point (4 atoms, 245 k-points): 19 s on 16 vCPUs (Intel Xeon).", "r²SCAN single point with independent-particle optics (4 atoms, 675 k-points, 41 bands, k·p interpolation between the k-points): 34 s on 4 vCPUs (Intel Xeon).", "r²SCAN single point with independent-particle optics (4 atoms, 675 k-points, 1 k-point for the optics, 19 empty bands): 11 s on 4 vCPUs (Intel Xeon).", "Together these used 21 vCPU-minutes."]}}